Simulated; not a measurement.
{"formula": "GdPtSb", "space_group": "F-43m", "property": "surface energy and band edges", "of": {"face": "(1 1 1)", "terminations": ["Sb, with Pt at 0.96 Å beneath it as cut", "Gd, with Pt at 0.96 Å beneath it as cut"]}, "method": {"name": "r²SCAN on a slab, with HSE06 for the band edges that are marked so", "program": "dft", "known_error": "Magnets with a gap are untested, and on ten faces of other crystals ionisation energies were on average 0.8 eV too low in r²SCAN and 0.4 eV off in HSE06, and up to 1.7 and 1.1 too low."}, "notes": ["Those differ slightly, which adds to the error of any difference between the runs, and can by itself fail a check.", "The slab was started in the crystal's magnetic order, and no other was tried at the face.", "The band edges given are the crystal's own.", "The surface stress is rough: in our test on one face of a metal, it went from 0.8 to 1.9 N/m with the mesh and the thickness.", "The moments are sizes, for each element's outermost atoms, however deep those lie. Each is within a sphere whose radius is about 0.4 of its atom's shortest bond, so a change in that bond at the face changes the value by that alone.", "The cut breaks 15.8 Gd–Sb (3.31 Å), 5.3 Gd–Pt (2.87 Å) and 5.3 Pt–Sb (2.87 Å) bonds per nm², for the two new faces together.", "The slab's two sides differ, so its energy and stress are their means, and any pair of numbers is in the order of the terminations.", "The slab's atoms weren't shaken in DFT, so any distortion that orders the orbitals at the face may have been missed. In our tests with a U on six faces whose ions have a choice of orbitals, shaking lowered two surface energies, by 12 and 23%.", "The slab is bare and stoichiometric. A learned potential (PET-OMat, with Tb for Gd) chose its cut and starting positions, from which r²SCAN relaxed it, with its middle held. A reconstruction may have been missed.", "The remaining notes are on the crystal's structure and ground state.", "The ground state's two gaps alone don't show whether spin–orbit coupling has inverted the bands.", "With spin–orbit coupling a gap in r²SCAN is usually too narrow, unless the bands are inverted, so it needn't be nearer the real one than the gap without.", "r²SCAN can choose the wrong magnetic order, or give one to a crystal that really has none."], "caution": "Some of these results are doubtful; see the notes after them.", "values": {"mean_surface_energy_J_per_m2": 1.44, "ionisation_energy_eV": [4.96, 2.69], "electron_affinity_eV": [4.58, 2.31], "ionisation_energy_hse06_eV": [5.07, 2.8], "electron_affinity_hse06_eV": [4.29, 2.02], "work_function_eV": [4.96, 2.68], "mean_tensile_surface_stress_averaged_over_directions_N_per_m": 1.0, "outer_atoms_move_out_from_slab_middle_A": [{"Sb": -0.2}, {"Gd": -0.01}], "moment_within_spheres_of_topmost_atoms_μB": [{"Gd": 7.05}, {"Gd": 7.09}], "their_moment_within_spheres_in_the_crystal_μB": [{"Gd": 7.04}, {"Gd": 7.04}]}, "structure": {"cell": {"a": 6.629}, "sites": [["Gd", "4a", 0, 0, 0], ["Pt", "4c", 0.25, 0.25, 0.25], ["Sb", "4b", 0.5, 0.5, 0.5]], "relaxed_in": "r²SCAN", "starting_structure": "a calculated one from the Materials Project", "slab": {"atoms": 18, "thickness_A": 23.0, "surface_cell": {"a": 4.69, "b": 4.69, "gamma": 120.0}}}, "ground_state": {"method": "r²SCAN", "program": "dft", "energy_above_hull_meV_per_atom": 0, "magnetic_order": "antiferromagnetic"}, "notes_on_the_results": {"notes": ["The slab has no gap. That may be because its faces have states of their own or charge passes between them, but also because its d or f electrons have filled other orbitals than in the crystal, so all its values are doubtful.", "HSE06 was run on a mesh that is coarse for a slab with no gap, so its band edges are less sure.", "The values leave out spin–orbit coupling, which takes the crystal's gap from 0.38 to 0.20 eV, and can move both band edges. If it inverts the bands, the real face may have states that cross the gap.", "The remaining notes are on the crystal's structure and ground state.", "Learned potentials relaxed some other structures of this formula and put them higher, and DFT didn't calculate them, so one may still be lower.", "Without spin–orbit coupling, a narrow gap in r²SCAN of a compound of Sb, Te, Hg or Tl can be too wide as well as too narrow."]}, "run_times": {"this_property": ["The learned potential PET-OMat, first guess at the structure, which DFT may not use (6 atoms): 10 s on 4 vCPUs (AMD EPYC).", "The learned potential PET-OMat, screening and relaxations of candidate slabs, 3 runs (at most 96 atoms): from 29 s (1 face) to 93 s (8 faces) on 16 vCPUs (AMD EPYC), summing to 2.6 min.", "r²SCAN relaxation in a fixed cell, 10 runs (spin-polarised, cell with vacuum): from 18 s (12 atoms, 25 k-points, 4 steps) to 5.7 min (72 atoms, 9 k-points, 5 steps) on 16 vCPUs (AMD EPYC), summing to 18 min.", "r²SCAN relaxation in a fixed cell (72 atoms, 16 k-points, spin-polarised, cell with vacuum, 2 steps): 3.4 min on 32 vCPUs (AMD EPYC).", "r²SCAN single point, 19 runs (spin-polarised): from 18 s (12 atoms, 99 k-points) to 7.3 min (72 atoms, 36 k-points, cell with vacuum) on 16 vCPUs (AMD EPYC), summing to 33 min.", "r²SCAN single point, 4 runs (spin-polarised): from 21 s (6 atoms, 180 k-points) to 59 s (18 atoms, 36 k-points, cell with vacuum) on 4 vCPUs (AMD EPYC), summing to 2.5 min.", "r²SCAN single point with band energies, 3 runs (spin-polarised, cell with vacuum): from 2.2 min (36 atoms, 18 k-points, bands at 18 k-points) to 15 min (72 atoms, 36 k-points, bands at 12 k-points) on 16 vCPUs (AMD EPYC), summing to 23 min.", "r²SCAN single point with band energies, 2 runs (6 atoms, bands at 1 k-point, spin-polarised): 8 s (49 k-points) and 11 s (108 k-points) on 4 vCPUs (AMD EPYC).", "HSE06 single point with band energies (6 atoms, 49 k-points, bands at 2 k-points, spin-polarised): 26 s on 16 vCPUs (AMD EPYC).", "PBEsol+U single point, 2 runs (6 atoms, 25 k-points, spin-polarised): 4 to 5 s each on 4 vCPUs (AMD EPYC).", "PBEsol+U search for the lowest filling of the orbitals (6 atoms, 25 k-points, spin-polarised, light settings): 2 s on 4 vCPUs (AMD EPYC).", "HSE06 single point with band energies (6 atoms, 49 k-points, bands at 2 k-points, spin-polarised): 64 s on 16 vCPUs (AMD EPYC).", "HSE06 single point, 3 runs (spin-polarised, cell with vacuum): from 2.1 min (12 atoms, 25 k-points) to 6.7 min (30 atoms, 9 k-points) on 16 vCPUs (AMD EPYC), summing to 13 min.", "HSE06 single point (48 atoms, 9 k-points, spin-polarised, cell with vacuum): 8.9 min on 32 vCPUs (AMD EPYC).", "Together these used 31 vCPU-hours.", "These runs were for 4 cuts of its faces together."]}}